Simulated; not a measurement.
{"material": "amorphous Si₇₄H₂₆ at 2.272 g/cm³", "nominal_atomic_percent": {"H": 26.0, "Si": 74.0}, "how_its_cells_were_made": "Learned potentials (NEPs) cooled 6 melts of about 123 atoms (starting temperature 1900 to 2000 K) at 4.1 to 280 K/ps, at the stated density. Of several coolings of each, the amorphous one of lowest energy was annealed by the learned potential PET-MAD. The amorphous ones were 6 from NEP89. VASP, in r²SCAN+rVV10 without spin, then relaxed each glass's atoms at 0 K. Springs hindered gas molecules from forming while it was hot. The density is an input. So fast a quench leaves far more dangling bonds than a real film has, and the composition may really crystallise or unmix.", "cell": "Number 2 of 6. One cell's values scatter about the glass's.", "atoms_in_the_cell": {"H": 32, "Si": 91}, "structure": {"method": "A learned potential's quench, last relaxed in r²SCAN+rVV10 by our DFT code.", "cubic_cell_side_angstrom": 12.367, "positions_angstrom": {"H": [[3.31, 5.64, 9.84], [8.97, 10.72, 4.94], [5.98, 0.44, 7.03], [6.32, 10.77, 4.22], [0.46, 3.91, 3.85], [4.29, 3.47, 8.95], [4.48, 2.25, 6.37], [11.56, 4.82, 3.83], [5.09, 1.74, 1.5], [2.78, 1.5, 10.33], [9.13, 1.65, 9.7], [4.49, 0.0, 5.39], [8.87, 10.42, 7.39], [5.85, 3.77, 5.02], [9.5, 8.28, 7.16], [9.37, 0.04, 5.7], [3.8, 1.86, 4.0], [8.61, 10.97, 11.63], [8.03, 7.1, 6.62], [4.13, 1.07, 8.34], [7.27, 1.79, 4.98], [0.24, 11.71, 8.42], [7.49, 9.19, 9.31], [3.99, 0.69, 11.76], [1.87, 0.37, 8.47], [9.49, 7.97, 9.22], [6.51, 10.48, 7.79], [0.65, 5.52, 5.4], [2.49, 3.75, 10.93], [4.8, 2.84, 12.09], [6.59, 10.1, 1.85], [4.96, 4.48, 7.16]], "Si": [[5.17, 5.59, 11.63], [10.36, 5.36, 4.53], [12.25, 8.66, 8.8], [5.09, 1.6, 11.33], [10.26, 7.58, 3.92], [6.72, 1.36, 3.67], [6.73, 1.46, 7.81], [3.58, 4.6, 4.37], [10.66, 5.35, 6.83], [4.64, 0.63, 4.05], [7.73, 5.38, 9.06], [6.31, 9.36, 4.73], [1.68, 11.7, 11.85], [9.54, 2.01, 3.34], [3.27, 12.26, 8.6], [5.22, 7.44, 7.79], [9.26, 4.01, 8.15], [0.84, 9.75, 0.33], [3.03, 7.11, 7.24], [2.19, 5.71, 8.85], [2.08, 3.63, 7.9], [8.58, 0.92, 0.4], [0.46, 0.46, 2.93], [9.13, 6.83, 10.11], [9.28, 10.65, 3.47], [10.95, 10.33, 9.88], [11.59, 12.05, 7.38], [5.45, 2.63, 9.35], [2.18, 0.61, 1.33], [5.84, 6.47, 1.35], [8.22, 2.72, 6.62], [8.2, 0.53, 9.32], [2.82, 10.31, 3.63], [12.23, 3.74, 7.45], [11.91, 1.73, 6.36], [12.26, 3.35, 0.55], [8.21, 8.55, 3.5], [6.66, 8.88, 10.52], [5.27, 10.22, 1.14], [3.5, 4.69, 0.7], [3.95, 3.63, 6.45], [11.07, 3.6, 9.45], [10.97, 5.59, 10.66], [2.09, 11.5, 5.43], [5.68, 10.76, 11.34], [1.33, 1.31, 4.91], [3.22, 6.8, 5.0], [6.95, 6.12, 6.96], [9.53, 9.79, 11.6], [2.05, 2.97, 1.33], [11.87, 8.4, 5.41], [3.94, 11.78, 2.25], [12.3, 10.65, 5.65], [3.46, 10.64, 7.04], [12.16, 2.2, 10.82], [11.31, 1.79, 1.91], [8.25, 7.97, 11.87], [9.81, 1.45, 5.52], [4.98, 7.41, 10.11], [0.76, 7.13, 2.5], [1.65, 7.88, 11.63], [4.99, 4.66, 2.52], [3.13, 8.82, 10.12], [9.6, 11.34, 8.31], [10.97, 5.37, 0.61], [10.74, 12.36, 0.56], [7.17, 4.37, 5.36], [11.65, 10.85, 3.43], [11.98, 12.24, 10.95], [2.51, 6.77, 1.05], [10.83, 7.65, 7.28], [4.31, 8.13, 1.67], [6.99, 0.26, 11.29], [6.12, 2.75, 1.93], [11.01, 9.91, 0.93], [6.68, 4.11, 10.68], [0.46, 6.79, 10.04], [7.99, 7.14, 1.6], [1.8, 3.28, 3.66], [1.93, 2.68, 10.03], [11.01, 7.52, 1.69], [1.0, 9.42, 2.6], [4.28, 8.54, 3.94], [8.83, 4.95, 1.39], [5.61, 9.61, 6.97], [2.08, 9.04, 8.02], [0.99, 6.8, 4.72], [7.75, 3.2, 0.27], [8.66, 4.17, 3.57], [8.28, 0.19, 2.55], [3.52, 11.07, 10.57]]}}, "density": {"method": "It's an input.", "g_per_cm3": 2.27}, "pressure": {"method": "The static pressure at that density, in r²SCAN+rVV10 by our DFT code.", "known_error": "It was within 1.5 GPa of VASP's in 19 films. It depends on the quench, and isn't a prediction of a deposited film's stress.", "gpa": 6.4}, "thermal_conductivity": {"method": "Calculated by the harmonic theory of Allen and Feldman, in r²SCAN+rVV10 without spin, by our plane-wave PAW DFT code. That relaxed the cell's atoms again at its volume, to 0.003 eV/Å, and found its force constants by perturbation theory, at 500 eV and the k-point (¼, ¼, ¼). They were interpolated to 4×4×4 wavevectors, with the long-ranged forces of the Born charges. A mode's diffusivity sums its couplings to the others by the heat flux, and we gave that sum's delta function a Gaussian's standard deviation of 1.2 meV, which is four spacings of the lower half of the modes. The modes have Bose–Einstein statistics, and the structure is frozen at every temperature. Anharmonicity, the long free paths of sound waves, any electrons' heat and a film's interfaces are left out.", "known_error": "It failed its check, and can read far too low. For 17 films of silicon nitride, silicon and carbon at room temperature, it gave a median 0.7 of the measured value, and 0.4 to 1.0 for eight in ten. It told them apart no better than one constant does. Hydrogenated silicon came out at a third of the measured value, and a bulk diamond-like carbon at under a tenth. Three carbon films read 0.8 to 1.5 at room temperature, and 0.4 to 0.9 at 100 K.", "cautions": ["Some of these results are doubtful; see the notes after them."], "at_300_k_w_per_m_k": 0.614, "along_x_y_and_z_at_300_k_w_per_m_k": [0.58, 0.672, 0.591], "by_temperature_w_per_m_k": {"100 K": 0.375, "150 K": 0.481, "200 K": 0.546, "250 K": 0.587, "300 K": 0.614, "400 K": 0.645, "500 K": 0.662, "600 K": 0.671}, "notes_on_the_results": {"cautions": ["In this cell, halving or doubling the Gaussian changes the value at 100 K by 15%."]}}, "dielectric_response": {"method": "Perturbation theory in r²SCAN+rVV10 by our DFT code, on a shifted 2×2×2 mesh, with the ions' part from the harmonic modes at Γ. One soft mode can dominate that part in a cell.", "known_error": "These weren't checked against measurements, and defect levels in a quenched cell's gap can inflate them. In 16 cells the electronic constant was a median 7% above that of a method in VASP, and the static one 11%.", "electronic_dielectric_constant": 12.9, "static_dielectric_constant": 14.2, "mean_born_charges_e": {"H": -0.68, "Si": 0.24}}, "run_times": ["r²SCAN+rVV10 relaxation, perturbation theory with a field and Allen–Feldman sums in our DFT code (123 atoms): 1,635 s on 16 vCPUs (AMD EPYC)."]}